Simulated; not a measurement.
{"formula": "VCoP", "space_group": "Pnma", "property": "surface energy and work function", "of": {"face": "(1 0 0)", "termination": "V, with Co at 0.67 Å beneath it as cut"}, "method": {"name": "r²SCAN on a slab", "program": "dft", "known_error": "In our r²SCAN tests on four faces of Fe and Ni, work functions were 0.25 to 1.0 eV too low, and Fe's mean surface energy matched measurement; other magnets' are untested."}, "notes": ["Those differ slightly, which adds to the error of any difference between the runs, and can by itself fail a check.", "The surface stress is rough: in our test on one face of a metal, it went from 0.8 to 1.9 N/m with the mesh and the thickness.", "The moments are sizes, for each element's outermost atoms, however deep those lie. Each is within a sphere whose radius is about 0.4 of its atom's shortest bond, so a change in that bond at the face changes the value by that alone.", "The cut breaks 25.6 V–Co (2.68 to 2.73 Å), 17.0 V–P (2.48 Å), 17.0 V–V (2.91 to 3.08 Å), 8.5 Co–Co (2.55 Å) and 8.5 Co–P (2.22 Å) bonds per nm², for the two new faces together.", "The slab is bare and stoichiometric. A learned potential (PET-OMat) chose its cut and starting positions, from which r²SCAN relaxed it. A reconstruction may have been missed, and no other thickness was tried.", "The remaining notes are on the crystal's structure and ground state.", "r²SCAN can give a metal moments that are too large, or that the real one lacks, and can choose the wrong order."], "caution": "Some of these results are doubtful; see the notes after them.", "values": {"surface_energy_J_per_m2": 2.66, "work_function_eV": 3.62, "tensile_surface_stress_averaged_over_directions_N_per_m": 0.0, "outer_atoms_move_out_from_slab_middle_A": {"V": -0.16}, "moment_within_spheres_of_topmost_atoms_μB": {"V": 1.87}, "their_moment_within_spheres_in_the_crystal_μB": {"V": 1.23}}, "structure": {"cell": {"a": 5.818, "b": 3.544, "c": 6.622}, "sites": [["V", "4c", 0.0262, 0.25, 0.1728], ["Co", "4c", 0.1405, 0.25, 0.5619], ["P", "4c", 0.2661, 0.25, 0.8759]], "relaxed_in": "r²SCAN", "starting_structure": "a calculated one from the Materials Project", "slab": {"atoms": 24, "thickness_A": 11.6, "surface_cell": {"a": 3.54, "b": 6.62, "gamma": 90.0}}}, "ground_state": {"method": "r²SCAN", "program": "dft", "energy_above_hull_meV_per_atom": 0, "magnetic_order": "antiferromagnetic"}, "notes_on_the_results": {"notes": ["The slab was started in the crystal's magnetic order, and no other was tried, but the spins of some V atoms near a face turned over.", "The remaining notes are on the crystal's structure and ground state.", "The ground state's bands, in r²SCAN, touch or overlap only slightly, and that functional can close a real gap."]}, "run_times": {"this_property": ["The learned potential PET-OMat, first guess at the structure, which DFT may not use (12 atoms): 10 s on 4 vCPUs (AMD EPYC).", "The learned potential PET-OMat, screening and relaxations of candidate slabs, 3 runs (at most 96 atoms): from 48 s (1 face) to 4.0 min (13 faces) on 16 vCPUs (AMD EPYC), summing to 5.6 min.", "r²SCAN relaxation in a fixed cell, 2 runs (spin-polarised, cell with vacuum, 5 steps): 2.1 min (24 atoms, 77 k-points) and 4.3 min (60 atoms, 24 k-points) on 16 vCPUs (AMD EPYC).", "r²SCAN single point, 6 runs (spin-polarised): from 80 s (12 atoms, 1,728 k-points) to 8.3 min (60 atoms, 54 k-points, cell with vacuum) on 16 vCPUs (AMD EPYC), summing to 18 min.", "r²SCAN relaxation in a fixed cell, with its SCF unconverged (24 atoms, 66 k-points, spin-polarised, cell with vacuum, 4 steps): 23 min on 16 vCPUs (AMD EPYC).", "r²SCAN relaxation in a fixed cell (24 atoms, 66 k-points, spin-polarised, cell with vacuum, 9 steps): 41 min on 32 vCPUs (AMD EPYC).", "Together these used 36 vCPU-hours.", "These runs were for 3 cuts of its faces together."]}}